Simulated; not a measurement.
{"formula": "PtCu6", "space_group": "R-3m", "property": "relaxed structure and formation energy", "method": {"name": "r²SCAN", "program": "dft", "known_error": "On alloys and other crystals with few anions or none in our tests, it missed measured formation enthalpies by 0.05 eV per atom and volumes by 1.5% on average. Its competing phases and elements may have used any of our builds. Put on one zero, their energies agreed within 0.13 meV per atom in nine of ten, but about one magnetic run in fifty ended in another state."}, "notes": ["A learned potential took the relaxation's first steps, and DFT finished it. No distortion of lower symmetry was looked for, except any that an order of spins or orbitals brings, so the crystal may be unstable against one.", "The values with spin–orbit coupling rest on a further run, with no atom moved. All the others leave it out.", "The hull is built from a list of measured and predicted phases of these elements, in the same method. Most of those were relaxed by a learned potential and then loosely by DFT, which in a few left the potential's cell as it was.", "In our tests the cohesive energies of 22 transition metals missed by 0.4 eV per atom on average, and a compound carries its elements' errors in proportion.", "The states at the Fermi level are averaged over about 0.1 eV.", "A label such as Cu1 counts that element's sites, in the structure's order.", "The formation energy is relative to fcc Pt and fcc Cu.", "Our list of phases has no other structure of this formula, so none was compared."], "values": {"formation_energy_eV_per_atom": -0.046, "energy_above_hull_meV_per_atom": 52, "cohesive_energy_eV_per_atom": 4.2, "band_gap_eV": 0.0, "states_at_fermi_level_per_eV_per_atom": 0.29, "unenhanced_sommerfeld_coefficient_mJ_per_K2_per_mol_of_atoms": 0.69, "density_g_per_cm3": 11.29, "volume_Å3_per_atom": 12.11, "magnetic_order": "none", "formation_energy_with_spin_orbit_eV_per_atom": -0.04, "band_gap_with_spin_orbit_eV": 0.0, "states_at_fermi_level_with_spin_orbit_per_eV_per_atom": 0.31, "dimensions_of_bonding": 3, "is_polar": false, "nearest_neighbours_Å": {"Cu–Cu": 2.4, "Pt–Cu": 2.53}, "neighbours": {"Pt": "14 Cu (6 at 2.53, 2 at 2.54 and 6 at 2.89 Å)", "Cu1": "13 Cu (7 at 2.40 to 2.52 and 6 at 2.86 to 2.88 Å) and 1 Pt at 2.54 Å", "Cu2": "8 Cu at 2.40 to 2.86 Å and 3 Pt at 2.53 Å", "Cu3": "11 Cu at 2.47 to 2.88 Å and 3 Pt at 2.89 Å"}, "lowest_mixture_of_other_formulas": [{"formula": "PtCu7", "space_group": "Fm-3m", "share_of_atoms": 0.857, "formation_energy_eV_per_atom": -0.088, "structure_is_from": "Alexandria"}, {"formula": "PtCu3", "space_group": "Pm-3m", "share_of_atoms": 0.143, "formation_energy_eV_per_atom": -0.158, "structure_is_from": "the Materials Project"}], "energy_above_that_mixture_meV_per_atom": 52}, "structure": {"cell": {"a": 4.086, "c": 17.594}, "sites": [["Pt", "3a", 0, 0, 0], ["Cu", "6c", 0, 0, 0.1445], ["Cu", "6c", 0, 0, 0.2809], ["Cu", "6c", 0, 0, 0.428]], "relaxed_in": "r²SCAN", "before_relaxation": {"source": "a calculated one from the Alexandria database", "space_group": "R-3m", "cell": {"a": 4.137, "c": 17.821}, "sites": [["Pt", "3a", 0, 0, 0], ["Cu", "6c", 0, 0, 0.1441], ["Cu", "6c", 0, 0, 0.281], ["Cu", "6c", 0, 0, 0.4278]]}}, "notes_on_the_results": {"notes": ["The relaxed crystal is itself among the listed phases, one from Alexandria.", "No lower state came from starting with parallel or opposed spins."]}, "run_times": {"relaxation_and_ground_state": ["The learned potential PET-MAD, first guess at the structure, which DFT may not use (7 atoms): 14 s on 4 vCPUs (Intel Xeon).", "r²SCAN single point, 9 runs: from 4 s (7 atoms, 392 k-points, light settings) to 37 s (14 atoms, 196 k-points, spin-polarised, light settings) on 4 vCPUs, summing to 2.7 min.", "r²SCAN relaxation, 2 runs (7 atoms): 10 s (500 k-points, 6 steps) and 19 s (1,323 k-points, 4 steps) on 4 vCPUs.", "r²SCAN single point with band energies (7 atoms, 675 k-points, bands at 264 k-points): 28 s on 4 vCPUs (Intel Xeon 6975P-C).", "r²SCAN single point with density of states (7 atoms, 196 k-points, 1,568-point k-mesh for the density of states): 14 s on 4 vCPUs (AMD EPYC).", "r²SCAN+SOC single point with density of states (7 atoms, 196 k-points, 1,568-point k-mesh for the density of states): 29 s on 4 vCPUs (Intel Xeon 6975P-C).", "Together these used 18 vCPU-minutes."]}}